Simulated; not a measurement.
{"formula": "ScVO2(SeO3)2", "space_group": "P2_1/c", "property": "point defect", "of": {"defect": "Sc on V's site"}, "method": {"name": "r²SCAN supercell at one k-point, searched from several starting structures in PBEsol, relaxed in VASP, given its energies by single points in our DFT code, corrected for its size, and set against HSE06's band edges", "program": "VASP 6.6.1 for the supercells' structures, with our DFT code for their energies, our DFT code for the band edges and the permittivity, and pydefect 0.10.1 for the correction", "known_error": "This sort of defect wasn't checked systematically, but donors' levels deeper than 0.1 eV were 0.4 eV from measured ones on average, and anion vacancies' 0.6 eV; formation energies were 0.5 eV off for Schottky and Frenkel pairs, nearly all in halides, and a like calculation of neutral oxygen vacancies was 0.8 eV off. All those tests but the oxygen vacancies' had VASP's energies for the supercells, and not our DFT code's. The cells weren't relaxed again in our DFT code, which would usually change the energies only slightly. A capture's relaxation and emission peak are more sensitive to that."}, "notes": ["Charges from +2 to −3 were calculated, in a supercell of 96 atoms whose images lie 9.2 Å apart. There, at one mean-value k-point, away from Γ, VASP relaxed 18 defect structures with PBEsol, and then, with r²SCAN, the best at each charge that the defect held. A relaxation stops, often at its first step in the second functional, once it is predicted to gain under 4 meV more in the first or 8 meV in the second, and that gain is counted. One that runs out of steps may have up to 50 meV left. The size correction (after Kumagai and Oba) uses a static permittivity of 7.0 to 10.4 by axis.", "The remaining notes are on the crystal's structure and ground state.", "A real form can lie above another if it is made at high pressure or temperature. DFT can also misrank two forms, as r²SCAN puts rutile above anatase, and hcp Co above bcc.", "In our tests on thirteen oxides of pentavalent V, the gap in r²SCAN was from 13% narrower than the measured one to 30% wider, and more often wider."], "caution": "Some of these results are doubtful; see the notes after them.", "values": {"host_band_gap_eV": 3.96, "stable_charges": [0, -2, -3], "further_charges_may_be_stable": true, "transition_levels": [{"charges": "0/-2", "above_valence_band_eV": 2.61, "below_conduction_band_eV": 1.35}, {"charges": "-2/-3", "above_valence_band_eV": 3.54, "below_conduction_band_eV": 0.42}], "formation_energy_with_fermi_level_at_valence_band_top_eV": {"0": null, "-1": 5.55, "-2": 7.76, "-3": 11.3}, "formation_energy_with_fermi_level_in_mid_gap_eV": null, "growth_for_these_energies": {"favours_the_defect": "most", "chemical_potentials_from_elements_at_0_K_eV": {"Sc": -8.54, "V": -5.92}, "in_equilibrium_with": ["O₂ gas at 1000 K and 1 bar", "solid Sc₂(SeO₃)₃ from the Materials Project", "solid ScV₃O₉ from Alexandria"]}, "opposite_growth": {"chemical_potentials_from_elements_at_0_K_eV": {"Sc": -8.56, "V": -5.87}, "in_equilibrium_with": ["elemental Se", "solid ScV₃O₉ from Alexandria", "solid V₂O₃(SeO₃)₂ from the Materials Project"], "adds_to_formation_energy_eV": 0.07}, "unpaired_electrons": {"0": null, "-2": 0, "-3": 1}, "capture_of_a_carrier": {"charge_before": -2, "captures": "hole", "zero_phonon_line_eV": 2.21, "relaxation_energy_eV": null, "mean_phonon_energy_meV": null, "huang_rhys_factor": null, "classical_barrier_to_nonradiative_capture_eV": null, "emission_peak_if_radiative_eV": null, "emission_width_at_300_K_eV": null}}, "structure": {"cell": {"a": 6.621, "b": 15.919, "c": 6.683, "beta": 92.87}, "sites": [["Sc", "4e", 0.0584, 0.1983, 0.3555], ["V", "4e", 0.3314, 0.0166, 0.3152], ["Se", "4e", 0.0417, 0.1049, 0.851], ["Se", "4e", 0.4338, 0.684, 0.9731], ["O", "4e", 0.0247, 0.1766, 0.0361], ["O", "4e", 0.07, 0.1818, 0.6776], ["O", "4e", 0.1205, 0.0688, 0.3676], ["O", "4e", 0.2088, 0.5809, 0.6926], ["O", "4e", 0.2511, 0.6836, 0.1374], ["O", "4e", 0.37, 0.2177, 0.3828], ["O", "4e", 0.4242, 0.0618, 0.1301], ["O", "4e", 0.4956, 0.5723, 0.9694]], "relaxed_in": "r²SCAN", "starting_structure": "a measured one from the Crystallography Open Database"}, "ground_state": {"method": "r²SCAN", "program": "our DFT code", "energy_above_hull_meV_per_atom": 7, "magnetic_order": "none"}, "notes_on_the_results": {"notes": ["Aligned by the mean electrostatic potential, HSE06's valence-band top lies 0.57 eV below r²SCAN's, and its conduction-band bottom 0.64 eV above r²SCAN's, whose gap is 2.75 eV with the supercell's settings. Unless it is said below, a deep level stays put while those edges move, so its depth changes by that edge's shift.", "The formation energies and levels are from single points in our DFT code with r²SCAN, at the same k-point, on the structures that VASP relaxed: the perfect cell's and the defect's at charges of +2, +1, 0, −1, −2 and −3, and also as the trapped hole distorts it. The elements' energies are our DFT code's too, as the chemical potentials are. The structures, the spins, the orbitals that decide which states count and the relaxation that follows a capture are VASP's. So are r²SCAN's own gap and band edges above, and the energy by which the perfect crystal traps a carrier, which therefore compares only roughly with the energies here.", "The level (0/−2) takes more than one electron at once (negative U), and there the charge −1 lies 0.40 eV higher.", "At a charge of −2, it has 5 O at 1.93 to 2.24 Å, where V had 5 O at 1.58 to 2.03 Å, and lies 0.8 Å off the site, and one O atom has moved 1.5 Å away from the defect's site. At a charge of −3, with one unpaired electron and 83% of the atoms' spin on one V, it has 6 O at 1.94 to 2.24 Å, where V had 5 O at 1.58 to 2.03 Å, and lies 0.9 Å off the site, and one O atom has moved 1.4 Å away from the defect's site. At a charge of 0, it has 5 O at 1.89 to 2.25 Å, where V had 5 O at 1.58 to 2.03 Å (of which 1 O is now 2.43 Å away), and lies 0.7 Å off the site, and one O atom has moved 2.2 Å away from the defect's site. At a charge of +1, with one unpaired electron and 87% of the atoms' spin on two O, it has 6 O at 1.98 to 2.14 Å, where V had 5 O at 1.58 to 2.03 Å, and lies 1.0 Å off the site, and 2 O atoms have moved 0.9 to 1.0 Å off their sites, and two O have formed a bond of 1.38 Å.", "At a charge of −2 the defect can capture a hole from the valence-band top, which frees 2.21 eV. The energy that the atoms then give to phonons is uncertain, since before they move the captured carrier may lie partly in a band, so it isn't given, and nor is what follows from it. Any error in HSE06's gap passes into these energies. This capture is at the level (−1/−2), 2.21 eV above the valence-band top and 1.75 eV below the conduction-band bottom. That isn't among the levels above, since the state at a charge of −1 misses being stable by 0.40 eV where it comes nearest. In that state, with one unpaired electron and 81% of the atoms' spin on two O and one Se, it has 5 O at 1.91 to 2.27 Å, where V had 5 O at 1.58 to 2.03 Å, and lies 0.8 Å off the site, and one O atom has moved 1.6 Å away from the defect's site. The hole is taken from its band's edge, though by this method it first traps itself in this crystal, by 0.47 eV, which would lower the zero-phonon line by as much.", "At a charge of −2 at least one starting structure didn't settle, or rearranged the whole cell, and is left out. Where Sc has a partly filled d or f shell, its levels are less sure, since r²SCAN misplaces such a shell. Not every starting structure settled in the search for a distortion that traps a hole at a charge of −2, so a lower state at a charge of −1 may have been missed.", "These further numbers aren't settled. At a charge of −1 the search for a trapped hole found one that is bound by 2.40 eV, but its level reached the gap's other edge, where this method can't follow it. The distortion that traps the hole costs 0.92 eV, so that its light would peak at 0.64 eV.", "At a charge of +1, but for the move of the valence-band top to HSE06's, holes are bound hardly more deeply than in the perfect crystal, if at all, and may lie on the host. So that charge isn't counted. Whether a charge more positive than 0 is stable isn't known, since that turns on an energy that this method can't give.", "O₂ is taken as no richer than at 1000 K and 1 bar, and all else is at 0 K. With the Fermi level near enough to the conduction-band bottom its energy is below zero, so it would form until it had pushed the Fermi level back.", "The level (−2/−3) lies inside r²SCAN's own conduction band, and would leave the gap if it moved with that edge to HSE06's. By this method, the last electron at a charge of −3 is bound hardly more deeply, if at all, than one that traps itself in the perfect crystal, which gains 0.82 eV with its self-interaction avoided. So it may belong or pass to the host, and that charge may not be stable. This Sc has no valence electron left to give once the defect's charge is −2, so at 0 the further holes are on the host's atoms. Only the nearest neighbours are listed, so longer bonds may be left out. In such a compound of V, HSE06's gap may be too wide as well as too narrow, and the levels' depths err with it. The edges' error also passes into the formation energies of charged states, and of those with a shallow or localised carrier.", "With two or more holes, this defect may have a lower structure than the search found, since two O atoms can then bond, and not every pair was tried. So the values that this is likeliest to change aren't given, and the others are for the structures that were found.", "The remaining notes are on the crystal's structure and ground state.", "The crystal lies 7 meV per atom above another structure of this formula, a measured one (COD 4336278) in space group P2_1/c too but with its atoms arranged differently."]}, "run_times": {"this_property": ["Our DFT code, r²SCAN single point (48 atoms, 16 k-points): 14 s on 16 vCPUs (AMD EPYC).", "Our DFT code, HSE06 single point with band energies (48 atoms, 16 k-points, bands at 1 k-point): 7.8 min on 32 vCPUs (AMD EPYC).", "Our DFT code, r²SCAN single point with band energies (48 atoms, 30 k-points, bands at 4 k-points): 20 s on 16 vCPUs (AMD EPYC).", "Our DFT code, r²SCAN DFPT Γ-point phonons, permittivity and Born charges with their ground state (48 atoms, 24 k-points, further k-points of its own for the field's response): 5.2 min on 16 vCPUs (AMD EPYC).", "pydefect, finite-size charge corrections, 33 runs: 3 to 8 s each on 4 vCPUs, summing to 2.0 min.", "Our DFT code, r²SCAN single point, 8 runs (96 atoms, 1 k-point): from 46 s (charged cell) to 2.6 min (spin-polarised, charged cell) on 4 vCPUs (Intel Xeon), summing to 12 min.", "Our DFT code, r²SCAN single point with band energies (48 atoms, 30 k-points, bands at 12 k-points): 1.8 min on 4 vCPUs (Intel Xeon).", "Its runs, timed or not, include those on the perfect crystal, and any on an element, but not those behind its hull of competing phases."]}}